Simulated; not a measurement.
{"formula": "In3SCl7", "space_group": "P3m1", "property": "electric field gradients and quadrupole couplings", "method": {"name": "r²SCAN+rVV10", "program": "dft", "known_error": "In our tests on 74 crystals, 83 quadrupole couplings of various elements lay typically 10% from the measured ones, and within 25% four times in five, though small ones can be far off."}, "notes": ["The gradients are for atoms at rest. Vzz is the tensor's principal value of largest size. A coupling is the size of eQVzz/h, for the isotope's tabulated quadrupole moment Q (Stone, IAEA, INDC(NDS)-0833, 2021). A site's number counts its element's sites in the structure's order.", "Spin–orbit coupling is left out, which can move the gradients at and beside In. In our tests it moved some heavy elements' by next to nothing, and Bi's in Bi₂Se₃ by over half.", "The remaining notes are on the crystal's structure and ground state.", "The gap of a halide in r²SCAN+rVV10 is typically 25 to 35% too narrow, by our tests."], "structure": {"cell": {"a": 7.41, "c": 5.912}, "sites": [["In", "3d", 0.159, 0.841, 0], ["S", "1a", 0, 0, 0.2445], ["Cl", "1b", "1/3", "2/3", 0.7498], ["Cl", "3d", 0.4949, 0.5051, 0.2246], ["Cl", "3d", 0.8366, 0.1634, 0.7444]], "relaxed_in": "r²SCAN+rVV10", "starting_structure": "a calculated one, made by putting other elements into a structure from the Materials Project or the Crystallography Open Database and relaxing it with the learned potential PET-OMat"}, "values": {"sites": {"In": {"Vzz_1e21_V_per_m2": -3.32, "asymmetry": 0.19, "isotope": "115In", "quadrupole_coupling_size_MHz": 62.0, "highest_NQR_line_MHz": 10.3}, "S": {"Vzz_1e21_V_per_m2": -3.62, "asymmetry": 0.0, "isotope": "33S", "quadrupole_coupling_size_MHz": 6.07, "highest_NQR_line_MHz": 3.03}, "Cl1": {"Vzz_1e21_V_per_m2": -4.34, "asymmetry": 0.0, "Vzz_axis": "along c", "isotope": "35Cl", "quadrupole_coupling_size_MHz": 8.56, "highest_NQR_line_MHz": 4.28}, "Cl2": {"Vzz_1e21_V_per_m2": -13.2, "asymmetry": 0.42, "Vzz_axis": "at 90° to its shortest bond (to In)", "isotope": "35Cl", "quadrupole_coupling_size_MHz": 26.1, "highest_NQR_line_MHz": 13.4}, "Cl3": {"Vzz_1e21_V_per_m2": -13.4, "asymmetry": 0.42, "Vzz_axis": "at 90° to its shortest bond (to In)", "isotope": "35Cl", "quadrupole_coupling_size_MHz": 26.5, "highest_NQR_line_MHz": 13.6}}}, "ground_state": {"method": "r²SCAN+rVV10", "program": "dft", "energy_above_hull_meV_per_atom": 17, "magnetic_order": "none"}, "notes_on_the_results": {"notes": ["By Löwdin's projections, Cl1's p orbital along the axis of Vzz holds 1.84 electrons, and the two across it 1.75 each on average; Cl2's p orbital along the axis of Vzz holds 1.94 electrons, and the two across it 1.72 each on average; Cl3's p orbital along the axis of Vzz holds 1.94 electrons, and the two across it 1.73 each on average. These counts move charge from anions to cations, so they compare only between sites with like neighbours, and to about 0.03 electron. In our tests such counts followed large changes of a gradient, but not always those of about 10%."]}, "run_times": {"this_property": ["r²SCAN+rVV10 single point with electric field gradients (11 atoms, 175 k-points): 30 s on 4 vCPUs (Intel Xeon).", "r²SCAN+rVV10 single point (11 atoms, 175 k-points): 49 s on 4 vCPUs (Intel Xeon).", "Together these used 5.3 vCPU-minutes."]}}